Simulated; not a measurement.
{"formula": "Ge3As2Te6", "space_group": "R3m", "property": "Seebeck coefficient against doping and temperature", "of": {"carriers": "holes"}, "method": {"name": "Boltzmann equation at a constant relaxation time, on r²SCAN's bands with spin–orbit coupling and without rVV10", "program": "The DFT code and BoltzTraP2 26.3.1", "known_error": "In our tests on six undoped semimetals at 300 K, it had the wrong sign in four, and missed the measured coefficients by 9 to 177 μV/K. In later tests with the DFT code on ScAs and WSi₂, whose bands overlap by over 1 eV, it had the right signs, and missed their small coefficients by up to 7 μV/K. Our only test on a doped crystal whose bands overlap by over 0.1 eV in r²SCAN was Cu₃SbSe₄, which is really a semiconductor, and there it missed measured coefficients by up to 340 μV/K. Our checks add no k-points between the lines that a note describes, so a value can occasionally be off by several times what they show, above all where many bands cross near an edge, as in a supercell."}, "notes": ["Each mass is that of one parabolic band with as many holes and the same conductivity or Seebeck coefficient. Those are of the holes alone, and count the undoped crystal's own among them.", "The values without an axis are for grains of all orientations side by side.", "While one sign of carrier conducts, the coefficient depends on how the relaxation time changes with energy, and not on its length. The second set of values has scattering in proportion to the density of states, which in doped crystals missed measurements by more, nearly always falling short, and sometimes had the wrong sign. Among undoped semimetals it had the measured sign in CoSi, NbP, NbAs, TaAs and ScAs, but on r²SCAN's bands not in Fe₂VAl.", "Doping only moves the Fermi level in the static crystal's bands, which is crude at 10²¹ per cm³. Phonon drag and polarons are left out, and whether the crystal can be so doped or so heated isn't calculated."], "caution": "Some of these results are doubtful; see the notes after them.", "values": {"net_doping_per_cm3": [1e+18, 1e+19, 1e+20, 1e+21], "seebeck_coefficient_microvolt_per_K": {"300 K": [45, 46, 45, 12], "600 K": [34, 36, 45, 32], "900 K": [23, 24, 34, 51]}, "seebeck_coefficient_with_scattering_by_density_of_states_microvolt_per_K": {"300 K": [19, 19, 16, 5], "600 K": [23, 23, 20, 3], "900 K": [27, 26, 25, 5]}, "seebeck_coefficient_by_axis_microvolt_per_K": {"a": {"300 K": [44, 45, 44, 11], "600 K": [32, 33, 43, 28], "900 K": [19, 20, 30, 46]}, "c": {"300 K": [49, 50, 49, 19], "600 K": [48, 49, 59, 46], "900 K": [41, 42, 53, 69]}}, "conductivity_over_relaxation_time_1e18_per_ohm_m_s": {"300 K": [22, 22, 28, 46], "600 K": [25, 25, 28, 49], "900 K": [30, 30, 31, 50]}, "conductivity_over_relaxation_time_by_axis_1e18_per_ohm_m_s": {"a": {"300 K": [27, 28, 35, 55], "600 K": [32, 32, 36, 59], "900 K": [38, 38, 39, 61]}, "c": {"300 K": [9.9, 10, 13, 27], "600 K": [12, 12, 14, 29], "900 K": [14, 15, 15, 30]}}, "undoped_seebeck_coefficient_microvolt_per_K": {"300 K": 45, "600 K": 34, "900 K": 22}, "undoped_seebeck_coefficient_with_scattering_by_density_of_states_microvolt_per_K": {"300 K": 19, "600 K": 23, "900 K": 27}, "undoped_seebeck_coefficient_by_axis_microvolt_per_K": {"a": {"300 K": 44, "600 K": 32, "900 K": 19}, "c": {"300 K": 49, "600 K": 48, "900 K": 41}}, "undoped_conductivity_over_relaxation_time_1e18_per_ohm_m_s": {"300 K": 21, "600 K": 25, "900 K": 30}, "undoped_conductivity_over_relaxation_time_by_axis_1e18_per_ohm_m_s": {"a": {"300 K": 27, "600 K": 32, "900 K": 38}, "c": {"300 K": 9.8, "600 K": 12, "900 K": 14}}, "undoped_carriers_of_each_sign_per_cm3": {"300 K": 6.4e+19, "600 K": 1.1e+20, "900 K": 1.9e+20}, "fermi_level_below_the_valence_band_top_eV": {"300 K": [0.08, 0.09, 0.12, 0.35], "600 K": [0.08, 0.08, 0.11, 0.34], "900 K": [0.08, 0.09, 0.11, 0.33]}, "conductivity_mass_in_electron_masses": {"300 K": [0.11, 0.11, 0.14, 0.62], "600 K": [0.18, 0.18, 0.21, 0.58], "900 K": [0.27, 0.27, 0.29, 0.57]}, "seebeck_mass_in_electron_masses": {"300 K": [0.54, 0.55, 0.57, 0.41], "600 K": [0.57, 0.57, 0.56, 0.55], "900 K": [0.58, 0.58, 0.58, 0.65]}, "highest_power_factor_over_relaxation_time_1e10_W_per_m_K2_s": {"300 K": 5.5, "600 K": 6.7, "900 K": 13}, "doping_at_that_power_factor_per_cm3": {"300 K": 1e+20, "600 K": 2e+20, "900 K": 1e+21}, "seebeck_coefficient_at_that_power_factor_microvolt_per_K": {"300 K": 45, "600 K": 46, "900 K": 51}, "overlap_of_these_bands_eV": 0.15}, "structure": {"cell": {"a": 4.1, "c": 62.439}, "sites": [["Ge", "3a", 0, 0, 0], ["Ge", "3a", 0, 0, 0.0969], ["Ge", "3a", 0, 0, 0.2733], ["As", "3a", 0, 0, 0.5476], ["As", "3a", 0, 0, 0.823], ["Te", "3a", 0, 0, 0.1855], ["Te", "3a", 0, 0, 0.3565], ["Te", "3a", 0, 0, 0.4644], ["Te", "3a", 0, 0, 0.6303], ["Te", "3a", 0, 0, 0.7403], ["Te", "3a", 0, 0, 0.9065]], "relaxed_in": "r²SCAN+rVV10", "starting_structure": "a calculated one from the Alexandria database"}, "ground_state": {"method": "r²SCAN+rVV10", "program": "dft", "energy_above_hull_meV_per_atom": 21, "magnetic_order": "none"}, "notes_on_the_results": {"notes": ["The undoped crystal's own electrons and holes change the coefficient by 10 μV/K or more up to 10²⁰ per cm³ at 300 K, up to 10²⁰ at 600 K and up to 10²⁰ at 900 K, and the second set's often at heavier doping and lower temperature too. Those values hang on the overlap, and on giving electrons and holes the same relaxation time. r²SCAN can close a real gap. HSE06 gives these bands no gap.", "The bands have an overlap of 0.15 eV, against an overlap of 0.27 eV without spin–orbit coupling. A narrow gap or an overlap can change much with the method, and these results with it.", "The sums count the calculated bands' states within 1.2 eV of the band edges, with BoltzTraP2's limit on the Fermi function's argument (fd._FD_XMAX) set to 60. For the second set, our script finds the mean squared velocity at each energy in bins of 0.005 meV, on up to eight randomly shifted k-meshes.", "BoltzTraP2 interpolated the bands from 3,097 k-points that symmetry leaves distinct, and misses further points near the edges by about 1 meV. The crystal's lattice planes lie up to 20.8 Å apart, so each k-point near a band edge was put on a line of 16 across the zone, at right angles to those planes. As a check, the sums were repeated with lines of half as many, and with a Fourier series that is smoother from one line to the next, and on a coarser mesh of the interpolated bands, each time with other random shifts. That changes the given tables of Seebeck coefficients and conductivities by 2% or less, with a coefficient's size taken as at least 86 μV/K and at most 500.", "If the real crystal has a gap, even HSE06 may leave it too narrow or closed, since the structure was relaxed without one, which can move the bonds that set it.", "The undoped values hang on the overlap, and the coefficient above all on the assumption that electrons and holes have the same relaxation time.", "The highest power factor is sought among the dopings of 10¹⁷ to 10²¹ per cm³ that give the coefficient the carriers' own sign, and leave the Fermi level within 0.5 eV of the overlap. At 900 K it is still rising at one of those limits. At 300, 600 and 900 K its coefficient is under 100 μV/K in size, so the carriers' own conduction of heat would leave a poor thermoelectric.", "The remaining notes are on the crystal's structure and ground state.", "Spin–orbit coupling takes the ground state's density of states at the Fermi level from 0.08 to 0.05 per eV per atom."]}, "run_times": {"this_property": ["r²SCAN single point, 2 runs (11 atoms): 10 s (49 k-points) and 27 s (361 k-points) on 4 vCPUs (AMD EPYC).", "r²SCAN single point with band energies, 2 runs (11 atoms, 196 k-points): 11 s (bands at 111 k-points) and 38 s (bands at 267 k-points) on 16 vCPUs (AMD EPYC).", "r²SCAN single point with band energies, 2 runs (11 atoms, 196 k-points): 23 s (bands at 11 k-points) and 28 s (bands at 24 k-points) on 4 vCPUs (AMD EPYC).", "r²SCAN+SOC single point with band energies, 5 runs (11 atoms, 200 k-points): from 38 s (bands at 21 k-points) to 2.2 min (bands at 181 k-points) on 16 vCPUs (AMD EPYC), summing to 7.7 min.", "r²SCAN+SOC single point with band energies, 12 runs (11 atoms, 200 k-points): from 3.0 min to 9.1 min (both of those: bands at 214 k-points) on 16 vCPUs (Intel Xeon), summing to 68 min.", "BoltzTraP2, band interpolation and Boltzmann transport (11 atoms, 20 bands, 3,097 irreducible k-points): 2.6 min on 16 vCPUs (AMD EPYC).", "BoltzTraP2, band interpolation and Boltzmann transport, 3 runs (11 atoms, 20 bands): from 74 s (1,557 irreducible k-points) to 3.9 min (3,097 irreducible k-points) on 4 vCPUs, summing to 8.4 min.", "Together these used 22 vCPU-hours."]}}